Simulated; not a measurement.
{"material": "amorphous Ta₇₇Ge₁₃Bi₁₀ oxide", "family": "optical oxide films and glasses", "design": {"base": "Ta", "second": "Bi", "second_percent": 10, "third": "Ge", "third_percent": 13, "fourth": null, "fourth_percent": 0}, "nominal_atomic_percent": {"Bi": 3.0, "Ge": 3.9, "O": 70.01, "Ta": 23.09}, "method": "One cell of this glass, which learned potentials quenched from the melt and DFT then relaxed. One cell's values scatter about the glass's. Springs kept the hot anions from pairing. So fast a quench leaves more disorder than a real glass has, and the composition may really crystallise or unmix. VASP then calculated the cells in r²SCAN+rVV10 at one k-point, without spin. A cell counts as relaxed if no force is over 0.15 eV/Å. A learned potential proposes how the ions follow a strain or a field, and directions in which it slides are pinned. That can leave one cell's modulus a fifth too high. The moduli are Voigt's averages, an upper bound. Neighbours are counted within 1.32 times the cation's usual distance to its three nearest anions, and their means are over the cations. The mean bond length averages each kind of bond's median. The formation energy is from the elements' crystals and molecules, whose runs had their own cutoff and k-meshes, with no correction. The electrons' responses are plain r²SCAN's. The spectrum is of independent electrons on a finer mesh, with the empty bands raised by HSE06's shift. Tauc's line is fitted where α is 30,000 to 200,000 per cm, and no gap is given where it ends well below the cells' lowest transitions. The index is at 633 nm, from ε∞ in a finite field, with that spectrum's dispersion.", "check_against_measurements": {"summary": "Against measurements on dense films and bulk glasses of oxides and oxynitrides, this method's mean error, and its root-mean-square error in a change, were: density 1% low and 5% (45 cases); Young's modulus 18% low and 21% (29 cases); index 1% high and 3% (34 cases); dielectric constant κ 3% low and 37% (76 cases); Tauc gap 13% low and 23% (31 cases, and 1 with no value). Over amorphous materials of all sorts, they were 1% high and 2% for 50 bond lengths, and 1% high and 13% for 53 coordination numbers. No formation energy or thermal conductivity was compared.", "properties": {"density": {"bar": "met", "least_change_taken_as_resolved": "12%"}, "Young's modulus": {"bar": "missed, with an error in a change of 21% (23% among films), against a bar of 11% and 64% for predicting no change", "least_change_taken_as_resolved": "26%"}, "refractive index": {"bar": "missed, with an error in a change of 4.1% among films, against a bar of 3.5% and 19% for predicting no change", "least_change_taken_as_resolved": "7%"}, "dielectric constant κ": {"bar": "missed, with an error in a change of 37% (45% among films), against a bar of 15% and 90% for predicting no change", "least_change_taken_as_resolved": "57%"}, "Tauc gap": {"bar": "missed, with an error in a change of 23%, against a bar of 9% and 39% for predicting no change", "least_change_taken_as_resolved": "26%"}, "mean bond length": {"bar": "missed, with an error in a change of 2.7% among films, against a bar of 2% and 22% for predicting no change", "least_change_taken_as_resolved": "4%"}, "mean coordination number": {"bar": "missed, with an error in a change of 13% (15% among films), against a bar of 10% and 69% for predicting no change", "least_change_taken_as_resolved": "17%"}}}, "atoms_in_the_cell": {"Bi": 3, "Ge": 4, "O": 70, "Ta": 23}, "density_g_per_cm3": 7.055, "youngs_modulus_gpa": 88.325, "mean_coordination": 5.467, "mean_bond_length_angstrom": 1.994, "formation_energy_ev_per_atom": -2.751, "static_dielectric_constant": 17.226, "refractive_index": 2.065, "tauc_gap_ev": 4.686, "bulk_modulus_gpa": 64.558, "shear_modulus_gpa": 34.72, "electronic_dielectric_constant": 4.09, "hse06_gap_between_levels_at_gamma_ev": 4.656, "failures": [], "structure_from_the_learned_potential": {"cubic_cell_side_angstrom": 11.428, "positions_angstrom": {"Bi": [[5.569, 4.13, 6.778], [3.074, 1.279, 6.074], [3.347, 6.332, 8.496]], "Ge": [[10.528, 1.441, 4.404], [1.655, 0.308, 9.566], [6.537, 11.005, 6.853], [4.443, 6.874, 1.061]], "O": [[9.331, 0.188, 4.311], [1.11, 5.776, 9.392], [10.199, 8.883, 10.747], [6.006, 7.577, 1.596], [2.167, 0.117, 7.658], [9.446, 9.079, 8.038], [8.9, 2.806, 8.488], [0.281, 5.389, 2.62], [7.95, 0.861, 2.081], [6.136, 3.366, 9.072], [7.027, 1.129, 7.441], [3.27, 4.322, 9.17], [9.988, 6.703, 9.134], [4.212, 3.098, 11.291], [10.258, 5.31, 6.99], [0.311, 10.72, 8.945], [6.912, 9.821, 8.1], [1.153, 5.869, 4.985], [5.521, 6.113, 8.224], [10.527, 7.608, 5.495], [0.102, 10.427, 5.945], [10.292, 7.773, 2.345], [1.866, 8.337, 10.168], [10.802, 10.539, 1.705], [5.624, 1.047, 9.834], [4.437, 3.228, 4.977], [3.728, 5.322, 6.4], [4.817, 10.919, 6.397], [1.841, 4.516, 0.357], [7.432, 3.424, 2.559], [2.609, 8.873, 6.713], [2.674, 4.189, 3.246], [3.918, 8.149, 4.067], [3.339, 8.278, 1.396], [3.074, 10.445, 4.404], [6.595, 4.533, 4.523], [9.535, 4.279, 1.271], [5.894, 10.442, 2.756], [4.568, 8.66, 8.862], [1.79, 3.119, 5.843], [6.53, 1.336, 4.288], [0.344, 3.376, 8.163], [8.345, 0.029, 9.601], [9.462, 5.796, 3.983], [4.33, 5.293, 1.647], [0.858, 0.515, 11.143], [8.626, 3.696, 5.871], [0.526, 1.067, 3.545], [2.015, 2.138, 1.545], [3.055, 10.773, 10.083], [11.26, 3.601, 10.767], [4.227, 2.375, 7.53], [11.209, 6.542, 0.13], [7.224, 10.408, 5.365], [0.294, 8.061, 7.933], [2.014, 10.647, 1.926], [7.949, 7.096, 7.094], [10.659, 2.016, 6.053], [4.639, 2.497, 2.285], [10.5, 1.699, 1.276], [8.011, 2.308, 11.084], [4.214, 7.034, 10.766], [8.237, 9.538, 2.604], [1.114, 8.242, 3.495], [2.328, 2.03, 9.588], [7.361, 8.044, 9.66], [8.027, 9.618, 0.208], [5.517, 8.253, 6.346], [5.21, 9.753, 0.039], [9.68, 2.803, 3.563]], "Ta": [[11.215, 6.823, 3.89], [4.479, 2.518, 9.533], [11.275, 4.864, 0.874], [10.082, 3.412, 7.204], [6.397, 7.777, 7.995], [0.147, 7.445, 9.879], [6.464, 9.374, 1.358], [8.794, 2.407, 1.356], [0.776, 0.704, 1.563], [3.215, 3.63, 1.446], [7.628, 11.159, 3.66], [5.791, 2.888, 3.633], [4.051, 9.228, 5.625], [0.97, 9.876, 7.338], [9.862, 7.188, 7.263], [3.701, 9.047, 10.431], [9.739, 9.184, 1.296], [8.526, 9.558, 9.549], [2.595, 9.206, 2.987], [8.496, 4.254, 4.112], [2.518, 4.569, 5.056], [7.433, 1.717, 9.313], [1.335, 3.838, 9.668]]}}, "structure_relaxed_by_dft": {"cubic_cell_side_angstrom": 11.342, "positions_angstrom": {"Bi": [[5.561, 4.113, 6.744], [3.021, 1.272, 5.969], [3.311, 6.316, 8.46]], "Ge": [[10.464, 1.371, 4.397], [1.6, 0.286, 9.453], [6.476, 10.96, 6.83], [4.464, 6.788, 1.019]], "O": [[9.266, 0.122, 4.29], [1.096, 5.729, 9.319], [10.153, 8.827, 10.662], [6.034, 7.489, 1.521], [2.133, 0.091, 7.578], [9.408, 9.05, 7.93], [8.832, 2.862, 8.466], [0.314, 5.352, 2.628], [7.835, 0.839, 2.09], [6.082, 3.347, 9.011], [7.007, 1.18, 7.354], [3.258, 4.274, 9.105], [9.869, 6.656, 9.054], [4.191, 3.047, 11.213], [10.227, 5.285, 6.886], [0.238, 10.636, 8.828], [6.852, 9.781, 8.089], [1.174, 5.898, 4.991], [5.503, 6.045, 8.194], [10.446, 7.657, 5.428], [0.134, 10.398, 5.787], [10.179, 7.666, 2.325], [1.844, 8.277, 10.095], [10.778, 10.414, 1.75], [5.603, 1.006, 9.741], [4.35, 3.202, 4.951], [3.73, 5.317, 6.356], [4.758, 10.872, 6.36], [1.847, 4.537, 0.349], [7.319, 3.392, 2.542], [2.573, 8.798, 6.649], [2.636, 4.173, 3.22], [3.925, 8.096, 3.995], [3.373, 8.224, 1.315], [3.048, 10.395, 4.365], [6.506, 4.499, 4.507], [9.44, 4.257, 1.354], [5.813, 10.311, 2.772], [4.537, 8.584, 8.807], [1.717, 3.132, 5.819], [6.462, 1.298, 4.316], [0.335, 3.34, 8.135], [8.353, 0.084, 9.499], [9.43, 5.739, 4.02], [4.363, 5.225, 1.664], [0.797, 0.479, 11.028], [8.533, 3.659, 5.842], [0.567, 1.051, 3.533], [1.944, 2.156, 1.485], [3.021, 10.703, 9.999], [11.174, 3.533, 10.742], [4.194, 2.331, 7.461], [11.087, 6.487, 0.132], [7.161, 10.288, 5.372], [0.305, 7.957, 7.843], [2.109, 10.602, 1.822], [7.874, 7.045, 7.02], [10.569, 1.953, 6.045], [4.544, 2.397, 2.299], [10.397, 1.639, 1.278], [7.925, 2.312, 11.023], [4.187, 6.934, 10.644], [8.168, 9.451, 2.589], [1.121, 8.21, 3.403], [2.3, 1.996, 9.525], [7.339, 7.993, 9.615], [8.004, 9.619, 0.196], [5.485, 8.2, 6.31], [5.206, 9.72, 0.004], [9.568, 2.724, 3.562]], "Ta": [[11.148, 6.797, 3.874], [4.421, 2.455, 9.448], [11.183, 4.82, 0.899], [10.015, 3.396, 7.148], [6.342, 7.725, 7.981], [0.114, 7.393, 9.797], [6.435, 9.309, 1.335], [8.709, 2.379, 1.377], [0.773, 0.667, 1.539], [3.194, 3.595, 1.437], [7.548, 11.039, 3.664], [5.716, 2.835, 3.62], [4.034, 9.166, 5.58], [0.913, 9.79, 7.219], [9.776, 7.144, 7.172], [3.666, 8.995, 10.391], [9.676, 9.1, 1.286], [8.492, 9.535, 9.456], [2.62, 9.161, 2.929], [8.416, 4.22, 4.08], [2.508, 4.557, 5.039], [7.384, 1.752, 9.243], [1.338, 3.805, 9.633]]}}, "run_times": ["melt and quench on the learned potential PET-MAD-S 1.6 (with VASP's single points, to correct its pressure), 6 runs (100 atoms): 6,900 to 13,966 s each on 4 vCPUs (AMD EPYC).", "r²SCAN+rVV10 relaxation in VASP, 6 runs (100 atoms): 484 to 2,415 s each on 16 vCPUs (AMD EPYC, Intel Xeon).", "r²SCAN response to a field in VASP, 4 runs (100 atoms): 1,227 to 3,247 s each on 16 vCPUs (AMD EPYC, Intel Xeon).", "r²SCAN response to a field in VASP (again, by damped steps, as the Born charges had missed their sum rule), 4 runs (100 atoms): 2,726 to 4,294 s each on 16 vCPUs (AMD EPYC, Intel Xeon).", "r²SCAN+rVV10 force constants in VASP, 4 runs (100 atoms): 1,037 to 1,305 s each on 16 vCPUs (AMD EPYC, Intel Xeon).", "r²SCAN+rVV10 elastic constants in VASP, 6 runs (100 atoms): 1,470 to 1,973 s each on 16 vCPUs (AMD EPYC, Intel Xeon).", "HSE06 levels in VASP, 4 runs (100 atoms): 223 to 503 s each on 16 vCPUs (AMD EPYC).", "r²SCAN optical spectrum in VASP, 4 runs (100 atoms): 553 to 1,325 s each on 16 vCPUs (AMD EPYC, Intel Xeon)."]}